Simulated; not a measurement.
{"formula": "Bi2Ti4O11", "space_group": "C2/c", "property": "point defect", "of": {"defect": "N on O's site", "site": ["O", "8f", 0.1839, 0.259, 0.7228]}, "method": {"name": "r²SCAN supercell at one k-point, searched from several starting structures in PBEsol, relaxed in VASP, given its energies by single points in our DFT code, corrected for its size, and set against HSE06's band edges", "program": "VASP 6.6.1 for the supercells' structures, with our DFT code for their energies, our DFT code for the band edges and the permittivity, and pydefect 0.10.1 for the correction", "known_error": "Twenty-four acceptors' levels were 0.26 eV from measured ones on average, and mostly too deep; formation energies were 0.5 eV off for Schottky and Frenkel pairs, nearly all in halides, and a like calculation of neutral oxygen vacancies was 0.8 eV off. All those tests but the oxygen vacancies' had VASP's energies for the supercells, and not our DFT code's. The cells weren't relaxed again in our DFT code, which would usually change the energies only slightly. A capture's relaxation and emission peak are more sensitive to that."}, "caution": "Some of these results are doubtful; see the notes after them.", "structure": {"cell": {"a": 14.673, "b": 3.805, "c": 15, "beta": 93.01}, "sites": [["Bi", "8f", 0.1788, 0.1717, 0.3197], ["Ti", "8f", 0.0522, 0.2508, 0.6403], ["Ti", "8f", 0.1464, 0.26, 0.0171], ["O", "4e", 0, 0.7718, 0.25], ["O", "8f", 0.054, 0.2496, 0.9254], ["O", "8f", 0.0786, 0.2519, 0.1285], ["O", "8f", 0.1376, 0.2469, 0.5345], ["O", "8f", 0.1839, 0.259, 0.7228], ["O", "8f", 0.2308, 0.2335, 0.9171]], "relaxed_in": "r²SCAN", "starting_structure": "a measured one from the Crystallography Open Database"}, "values": {"host_band_gap_eV": 3.6, "stable_charges": null, "transition_levels": [{"charges": "+3/+2", "above_valence_band_eV": null, "below_conduction_band_eV": null}, {"charges": "+2/+1", "above_valence_band_eV": null, "below_conduction_band_eV": null}, {"charges": "+1/-1", "above_valence_band_eV": null, "below_conduction_band_eV": null}], "formation_energy_with_fermi_level_at_valence_band_top_eV": {"+3": null, "+2": null, "+1": null, "0": 3.57, "-1": 4.76}, "formation_energy_with_fermi_level_in_mid_gap_eV": null, "growth_for_these_energies": {"favours_the_defect": "most", "chemical_potentials_from_elements_at_0_K_eV": {"N": -1.03, "O": -2.29}, "in_equilibrium_with": ["elemental Bi", "N₂ gas at 1000 K and 1 bar", "solid TiO₂ from the Materials Project"]}, "unpaired_electrons": {"+3": null, "+2": null, "+1": 0, "-1": 0}, "capture_of_a_carrier": {"charge_before": 0, "captures": "electron", "zero_phonon_line_eV": 2.41, "relaxation_energy_eV": 0.95, "mean_phonon_energy_meV": 49, "huang_rhys_factor": 19.2, "classical_barrier_to_nonradiative_capture_eV": 0.56, "emission_peak_if_radiative_eV": 1.46, "emission_width_at_300_K_eV": 0.59}}, "ground_state": {"method": "r²SCAN", "program": "our DFT code", "energy_above_hull_meV_per_atom": 0, "magnetic_order": "none"}, "notes_on_the_results": {"notes": ["Charges from +3 to −1 were calculated, in a supercell of 102 atoms whose images lie 9.3 Å apart. There, at one mean-value k-point, away from Γ, VASP relaxed 20 defect structures with PBEsol, and then, with r²SCAN, the best at each charge that the defect held. A relaxation stops, often at its first step in the second functional, once it is predicted to gain under 4 meV more in the first or 8 meV in the second, and that gain is counted. One that runs out of steps may have up to 50 meV left. The size correction (after Kumagai and Oba) uses a static permittivity of 28 to 72 by axis. Of three sites it is on the one that is lowest at a charge of −1, by 0.14 and 0.39 eV in PBEsol. Its other charges were started only there, and on another site its levels may differ. Of the six sites that O has, only three were calculated.", "Aligned by the mean electrostatic potential, HSE06's valence-band top lies 0.57 eV below r²SCAN's, and its conduction-band bottom 0.48 eV above r²SCAN's, whose gap is 2.54 eV with the supercell's settings. These values leave out spin–orbit coupling, which hardly changes the ground state's gap. Unless it is said below, a deep level stays put while those edges move, so its depth changes by that edge's shift.", "The formation energies and levels are from single points in our DFT code with r²SCAN, at the same k-point, on the structures that VASP relaxed: the perfect cell's and the defect's at charges of +3, +2, +1, 0 and −1. The elements' energies are our DFT code's too, as the chemical potentials are. The structures, the spins, the orbitals that decide which states count and the relaxation that follows a capture are VASP's. So are r²SCAN's own gap and band edges above.", "At a charge of −1, it has 1 Ti at 2.14 Å and 3 Bi at 2.19 to 2.28 Å, where O had 3 Bi at 2.16 to 2.61 Å and 1 Ti at 2.24 Å. At a charge of +2, with one unpaired electron and 56% of the atoms' spin on one N, it has 1 O at 1.36 Å, 1 Ti at 2.02 Å and 1 Bi at 2.78 Å, where O had 3 Bi at 2.16 to 2.61 Å and 1 Ti at 2.24 Å (of which 2 Bi are now 2.42 to 4.03 Å away), and lies 1.2 Å off the site. At a charge of +3, with two unpaired electrons and 79% of the atoms' spin on one N and one O, it has 1 O at 1.28 Å, 1 Ti at 2.21 Å and 1 Bi at 2.75 Å, where O had 3 Bi at 2.16 to 2.61 Å and 1 Ti at 2.24 Å (of which 2 Bi are now 2.60 to 4.14 Å away), and lies 1.3 Å off the site, and one Bi atom has moved 0.7 Å away from the defect's site.", "At a charge of 0 the defect can capture an electron from the conduction-band bottom, which frees 2.41 eV. The atoms then move, by 4.3 amu^½ Å in mass-weighted distance, and give 0.95 eV to phonons, so the emission peaks at 1.46 eV. Of that relaxation, 0.24 eV is the correction for the cell's size, mostly for the ions' polarisation beyond it. The motion and its forces are only those within the cell. By the forces that set off that motion, the phonons' mean energy is 49 meV, and so the Huang–Rhys factor is 19. That makes the band 0.51 eV wide at half its height in the cold, and 0.59 eV at 300 K. The two states' parabolas cross 0.56 eV up, which is the classical barrier to capture without light. Any error in HSE06's gap passes into these energies. This capture is at the level (0/−1), 1.19 eV above the valence-band top and 2.41 eV below the conduction-band bottom. That isn't among the levels above, since the state at a charge of 0 misses being stable by 0.30 eV where it comes nearest. In that state, with one unpaired electron and 63% of the atoms' spin on one N, it has 1 Ti at 2.18 Å and 3 Bi at 2.22 to 2.67 Å, where O had 3 Bi at 2.16 to 2.61 Å and 1 Ti at 2.24 Å. Stiff modes rule the phonons' mean energy, so the Huang–Rhys factor is a lower bound. In our tests in GaN, this method's emission peaks were 0.15 to 0.9 eV too low.", "The closed shell at a charge of +1 came out unstable beside a stable open one, from whose structure it wasn't started. So a lower form or spin of it may have been missed, and its energy and levels aren't settled. That charge may be the lowest in mid-gap, so the energy there isn't settled.", "These numbers aren't settled, and are only for information. With the Fermi level at the valence-band top, the formation energy came out at 2.14 eV at a charge of +1.", "N₂ and O₂ are taken as no richer than at 1000 K and 1 bar, and all else is at 0 K. With the Fermi level near enough to the valence-band top its energy is below zero, so it would form until it had pushed the Fermi level back.", "Its structure at a charge of +1 isn't described here, and may differ by bonds that are broken or made. No charge more positive than +3 was calculated, though it may reach one, so a level may be missing, and the formation energy too high. Each charge's spin was chosen at a k-point that splits degenerate levels, and in PBEsol unless another came close there, so a higher one may be the true one. Only the nearest neighbours are listed, so longer bonds may be left out. In such a compound of Bi and Ti, HSE06's gap may be too wide as well as too narrow, and the levels' depths err with it. The edges' error also passes into the formation energies of charged states, and of those with a shallow or localised carrier.", "With two or more holes, this defect may have a lower structure than the search found, since the atoms around it can then bond or move in more ways than were tried. So the values that this is likeliest to change aren't given, and the others are for the structures that were found.", "The remaining notes are on the crystal's structure and ground state.", "Without spin–orbit coupling, a wide gap in r²SCAN of an oxide of Bi is typically within about 10% of the measured edge of absorption."]}, "run_times": {"this_property": ["Our DFT code, r²SCAN single point (34 atoms, 24 k-points): 19 s on 4 vCPUs (AMD EPYC).", "Our DFT code, HSE06 single point with band energies (34 atoms, 24 k-points, bands at 3 k-points): 5.1 min on 16 vCPUs (AMD EPYC).", "Our DFT code, r²SCAN single point with band energies (34 atoms, 54 k-points, bands at 4 k-points): 12 s on 16 vCPUs (AMD EPYC).", "Our DFT code, r²SCAN DFPT Γ-point phonons, permittivity and Born charges with their ground state (34 atoms, 48 k-points, further k-points of its own for the field's response): 2.9 min on 16 vCPUs (AMD EPYC).", "Our DFT code, r²SCAN DFPT Γ-point phonons with their ground state (34 atoms, 150 k-points): 6.1 min on 16 vCPUs (AMD EPYC).", "pydefect, finite-size charge corrections, 24 runs: 2 to 3 s each on 4 vCPUs (AMD EPYC), summing to 66 s.", "Our DFT code, r²SCAN single point, 6 runs (102 atoms, 1 k-point): from 1.7 min to 4.9 min (spin-polarised, charged cell) on 4 vCPUs (Intel Xeon), summing to 19 min.", "Its runs, timed or not, include those on the perfect crystal, and any on an element, but not those behind its hull of competing phases."]}}